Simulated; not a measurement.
{"formula": "Ga8SbAs7", "space_group": "F-43m", "property": "point defect", "of": {"defect": "interstitial H"}, "method": {"name": "HSE06 supercell at one k-point, with the atoms relaxed from where r²SCAN left them after a search in PBEsol, and corrected for its size, with r²SCAN's changes of energy in a larger supercell of 128 atoms", "program": "VASP 6.6.1, with our DFT code for the band gap and the permittivities, and pydefect 0.10.1 for the correction", "known_error": "Hydrogen's levels were 0.09 eV from measured ones on average in eight semiconductors; those tests had no larger supercell and no relaxation in the hybrid."}, "notes": ["Charges from +1 to −1 were calculated, in a supercell of 64 atoms whose images lie 11.5 Å apart. There, at one mean-value k-point, away from Γ, VASP relaxed 22 defect structures with PBEsol, and then, with r²SCAN, the best at each charge that the defect held. A relaxation stops, often at its first step in the second functional, once it is predicted to gain under 4 meV more in the first or 8 meV in the second, and that gain is counted. One that runs out of steps may have up to 50 meV left. The size correction (after Kumagai and Oba) uses a static permittivity of 13.2, from our DFT code's perturbation theory with r²SCAN. That functional gives this crystal a direct gap of only 0.55 eV, so the permittivity is a rough one, from a coarse k-mesh that avoids the points of high symmetry.", "Only its likeliest places were calculated, so a lower one may have been missed. Only the nearest neighbours are listed, so longer bonds may be left out.", "The remaining notes are on the crystal's structure and ground state.", "With spin–orbit coupling a gap in r²SCAN is usually too narrow, so it needn't be nearer the real one than the gap without."], "caution": "The crystal's structure or ground state is in some doubt; see the notes after the results.", "values": {"host_band_gap_eV": 0.91, "stable_charges": [1, -1], "transition_levels": [{"charges": "+1/-1", "above_valence_band_eV": 0.77, "below_conduction_band_eV": 0.14}]}, "structure": {"cell": {"a": 11.455}, "sites": [["Ga", "16e", 0.1295, 0.1295, 0.1295], ["Ga", "16e", 0.6247, 0.6247, 0.6247], ["Sb", "4a", 0, 0, 0], ["As", "4b", 0.5, 0.5, 0.5], ["As", "24g", 0.0001, 0.25, 0.25]], "relaxed_in": "r²SCAN", "starting_structure": "an ordered model of a disordered alloy, made by putting other elements into a structure from the Materials Project or the Crystallography Open Database and relaxing it with the learned potential PET-OMat"}, "ground_state": {"method": "r²SCAN", "program": "our DFT code", "energy_above_hull_meV_per_atom": 18, "magnetic_order": "none"}, "notes_on_the_results": {"notes": ["VASP then relaxed the perfect cell and two of the defect's structures in HSE06, on the same lattice. The perfect cell's atoms hardly moved. The valence-band top is the perfect cell's highest level, moved by r²SCAN's step from its k-point to the true top, and the gap of 0.9 eV is HSE06's by our DFT code. These values leave out spin–orbit coupling, which narrows the ground state's gap by 0.14 eV.", "With r²SCAN, VASP also relaxed the states that are stable or nearly so in a larger supercell, of 128 atoms whose images lie 16.2 Å apart, and corrected them likewise. That changed their energies by +0.02 eV at +1 and +0.11 eV at −1. HSE06 wasn't run in that cell, and its energies at those charges are given the same changes.", "As the Fermi level rises through the gap, the defect's charge goes from +1 to −1. (+1/−1) lies 0.77 eV above the valence-band top and 0.14 eV below the conduction-band bottom. It takes more than one electron at once (negative U), and there the charge 0 lies 0.13 eV higher by a hydrogen-like estimate.", "Counting from the valence-band top, the study from r²SCAN's energies, in the same gap, has (+1/−1) at 0.65 eV.", "At a charge of +1, it has 1 As at 1.53 Å. At a charge of −1, it has 1 Ga at 1.71 Å.", "The defect's own relaxation in HSE06 gained 0.01 eV at +1 and 0.01 eV at −1.", "From H₂ gas at 1000 K and 1 bar, whatever else that would form, H⁺ costs 1.46 eV with the Fermi level at the valence-band top.", "The remaining notes are on the crystal's structure and ground state.", "Without spin–orbit coupling, a narrow gap in r²SCAN of a compound of Sb, Te, Hg or Tl can be too wide as well as too narrow."]}, "run_times": {"this_property": ["Our DFT code, r²SCAN single point (16 atoms, 3×3×3 k-mesh): 9 s on 4 vCPUs (Intel Xeon Platinum 8488C).", "Our DFT code, HSE06 single point (16 atoms, 4×4×4 k-mesh): 40 s on 16 vCPUs (AMD EPYC).", "Our DFT code, r²SCAN single point with band energies (16 atoms, 4×4×4 k-mesh, bands at 4 k-points): 15 s on 4 vCPUs (Intel Xeon 6975P-C).", "Our DFT code, r²SCAN DFPT permittivity and Born charges with their ground state (16 atoms, 3×3×3 k-mesh): 7.4 min on 4 vCPUs (Intel Xeon Platinum 8175M).", "Our DFT code, r²SCAN DFPT Γ-point phonons with their ground state (16 atoms, 3×3×3 k-mesh): 15 min on 16 vCPUs (AMD EPYC).", "pydefect, finite-size charge corrections, 26 runs: 2 to 4 s each on 4 vCPUs (AMD EPYC), summing to 60 s.", "Its runs, timed or not, include those on the perfect crystal, and the semilocal search for the defect's structures."]}}